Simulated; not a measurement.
{"formula": "U2Ni2In", "space_group": "P4/mbm", "property": "altermagnetism and spin splitting", "method": {"name": "r²SCAN", "program": "dft", "known_error": "Its classing of a given order agreed with a second analysis for all 137 antiferromagnets in our tests, so it is as sure as the calculated order and structure."}, "notes": ["These values belong to the calculated collinear order, which may well not be the real one, and another order would have others.", "The values leave out spin–orbit coupling.", "The remaining notes are on the crystal's structure and ground state.", "A partly filled 5f shell has several states in r²SCAN, and a calculation can end in one that is up to 0.1 eV per atom above the lowest, with another gap and another ranking of the magnetic orders. In our tests, r²SCAN's volumes for metals with moments on uranium ran from 4% too small to 7% too large.", "The moments on uranium are the spins alone, without the orbital moment, which opposes the spin and is usually as large or larger. The real moments on uranium, and their order, may be quite different, and in many such metals they vanish.", "DFT can miss strong correlation in the 5f bands of uranium, so the real states at the Fermi level may be quite different.", "r²SCAN can give a metal moments that are too large, or that the real one lacks, and can choose the wrong order."], "structure": {"cell": {"a": 7.479, "c": 3.522}, "sites": [["U", "4g", 0.1722, 0.6722, 0], ["Ni", "4h", 0.3749, 0.8749, 0.5], ["In", "2b", 0, 0, 0.5]], "relaxed_in": "r²SCAN", "starting_structure": "a calculated one from the Materials Project"}, "values": {"is_altermagnet": false, "largest_spin_moment_within_a_sphere_μB": 1.98, "best_other_order_less_best_altermagnet_meV_per_magnetic_atom": -7.1}, "ground_state": {"method": "r²SCAN", "program": "dft", "energy_above_hull_meV_per_atom": 98, "magnetic_order": "antiferromagnetic"}, "notes_on_the_results": {"notes": ["In the calculated order, spins are opposed in all of the U–U pairs at 3.52 Å and in all at 3.64 Å. The real crystal's pattern can be another.", "It isn't an altermagnet, since a translation takes one spin's atoms to the other's, which makes the two spins' bands the same at every k-point. Of the orders that were searched, the best altermagnet lies 7.1 meV per U higher. That compares the best order of each sort on the structure and k-points of the search's rougher runs, and so leaves out what each gains by relaxing."]}}